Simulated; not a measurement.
{"material": "amorphous SiO₂/largely crystalline HfO₂ with an oxide layer of 75% Lu and 25% Sr", "family": "dipole layers between amorphous silica and largely crystalline hafnia", "design": {"dopant": "Lu", "codopant": "Sr", "share": 25}, "added_cations_1e14_per_cm2": {"Lu": 5.44, "Sr": 1.81}, "method": "Learned potentials made this structure. NEP89 quenched the two films, and PET-MAD relaxed them, and then, with every mass set to 25 u, melted the middle of the stack at 5000 K, held it at 3200 K for 4.5 ps, cooled it to 1400 K in 9 ps and then to 100 K, and relaxed it. r²SCAN at 500 eV (PAW, Γ point, dipole correction) then relaxed it for up to 12 steps, towards 0.12 eV/Å. Atoms tagged 0 stayed where the potentials put them, and those tagged 2 moved as one body. The undoped stacks' and crystalline oxides' values were calculated beforehand in the DFT code, with the same PAW files. A threshold shift is the vacuum step of a blank, which is the same stack with a layer of HfO₂, less this stack's.", "check_against_measurements": "This method missed its check: for six elements, differences between mean shifts were 0.32 V off, where 0.25 was allowed and predicting no change gives 0.44. That supports a large change's direction, and not its size. The other quantities are unchecked. No measured shift was compared for Lu. Measured with Sr alone, in other stacks: the most negative of five caps of unknown dose (Kirsch et al., Applied Physics Letters, 2008), whose shifts were 0.25 to 0.6 V in size (Sivasubramani et al., VLSI Symposium 2007).", "limits": "There is no silicon channel, gate metal or fixed charge, and the layer was put at the interface by hand. The potentials have no explicit long-range electrostatics. PET-MAD's energies favour large dipoles more than r²SCAN's do, so it probably exaggerates differences between layers. The slab's free faces can set its gap. The melt's height is fixed by an assumed volume for each oxide, which the added thickness mostly repeats.", "note": "This is one small glass. Its step scatters from glass to glass by 0.6 to 1.2 V, depending on the layer, so only the mean of many is a prediction. A state's shares are as the DFT code divides it among the atoms, and another division would give other shares.", "zero_of_the_shifts": "The blank only adds HfO₂ to HfO₂, which should shift nothing, yet its vacuum step lies 0.26 ± 0.05 V from that of the stack with no layer, for an unknown cause. So the zero of these shifts is unsure by about that much, and those from the blank were mostly more negative than the measured ones.", "threshold_shift_of_all_cells_V": {"mean": -0.418, "standard_error": 0.079, "cells": 126, "mean_from_the_stack_with_no_layer": -0.154}, "r2SCAN": {"vacuum_step_hafnia_less_silica_eV": -2.057, "slab_gap_eV": 3.597, "highest_filled_state_shares": {"O": 0.91, "Si": 0.03, "Hf": 0.0, "Lu": 0.06, "Sr": 0.0}, "lowest_empty_state_shares": {"O": 0.4, "Si": 0.0, "Hf": 0.6, "Lu": 0.0, "Sr": 0.0}, "threshold_shift_V": 0.886, "largest_force_left_eV_per_angstrom": 0.136, "dopants": {"Lu": {"effective_coordination_number": 4.84, "oxygen_bond_angstrom": 2.163, "share_of_its_oxygens_on_Si": 0.57, "share_of_its_oxygens_on_Hf": 0.57}, "Sr": {"effective_coordination_number": 5.32, "oxygen_bond_angstrom": 2.595, "share_of_its_oxygens_on_Si": 0.42, "share_of_its_oxygens_on_Hf": 0.83}}, "Si_O_Si_bridges": 39, "oxygens_on_one_Si": 19, "O_O_bonds": 0}, "structure_from_the_learned_potentials": {"cell_angstrom": [10.5, 10.5, 29.0], "elements": "O O O O O Si Si O O O O O O O Si O O Si O O O Si Si Si Si O O Si O O O Si O Si O O O O O O O Si O O O Si O Si O O Si Si O O Si O Si O O Si Si O O O Si O Si O O Si O Si Hf Hf Hf Hf Hf O O O O Hf O O Hf O Hf Hf Hf O O O O Hf O Hf O O O O O O O O O O O O O O O Hf Hf O Hf O Hf O O O Hf O Hf O O O O Hf O Hf O Hf Hf Hf O O O O O O O O O Hf Lu Lu O Lu O Lu O O O O O Sr Lu Sr O O O O Lu", "tags": "1110111100111110000111101000101100000110110110000100000100101100011000012121212121222121221112221112222122112112122122121111221111112122122122111111111111111111111", "positions_angstrom": [[9.948, 6.794, 14.46], [2.454, 7.568, 10.523], [2.435, 4.571, 9.89], [6.349, 4.383, 5.736], [7.036, 8.817, 9.453], [1.942, 3.827, 11.255], [1.938, 1.023, 9.878], [7.814, 6.859, 11.096], [3.03, 7.819, 6.089], [0.044, 4.913, 8.467], [7.274, 1.693, 10.982], [0.486, 4.486, 11.511], [5.894, 2.848, 12.89], [6.603, 4.326, 10.758], [1.018, 0.263, 13.643], [4.617, 9.996, 6.257], [5.6, 1.878, 5.743], [1.66, 4.864, 8.523], [2.139, 3.711, 7.491], [2.866, 4.427, 12.414], [9.713, 2.384, 12.359], [5.826, 2.766, 14.514], [2.483, 8.752, 9.466], [7.954, 4.515, 6.001], [6.477, 5.935, 10.68], [3.749, 8.804, 8.438], [10.024, 2.492, 7.422], [2.183, 3.877, 5.87], [4.875, 2.46, 10.358], [4.959, 3.397, 7.816], [8.29, 6.307, 16.207], [9.526, 3.761, 11.565], [3.728, 3.622, 5.44], [8.817, 10.15, 6.137], [9.662, 0.844, 5.405], [1.021, 2.878, 5.275], [1.15, 9.013, 8.435], [1.326, 9.184, 14.091], [6.321, 6.352, 9.104], [2.187, 6.271, 7.928], [0.277, 0.569, 9.568], [9.628, 7.344, 16.108], [5.723, 0.973, 8.215], [9.51, 8.687, 10.058], [2.554, 10.126, 10.378], [6.803, 7.678, 8.288], [1.872, 5.429, 5.461], [10.202, 9.527, 8.919], [5.679, 7.827, 7.119], [2.184, 1.314, 14.013], [5.149, 3.364, 6.188], [10.038, 2.383, 5.794], [9.385, 9.998, 7.638], [8.171, 4.303, 7.616], [5.798, 0.552, 6.633], [1.815, 2.224, 10.967], [9.48, 3.697, 8.364], [8.848, 3.365, 5.254], [8.155, 9.339, 12.033], [4.233, 8.568, 6.924], [8.009, 8.411, 10.724], [9.246, 3.286, 9.935], [7.244, 10.468, 6.254], [8.555, 5.945, 5.484], [9.135, 7.288, 6.203], [3.052, 1.544, 8.76], [4.629, 2.092, 8.806], [8.223, 7.359, 7.562], [0.26, 7.228, 6.381], [1.817, 6.752, 6.417], [8.934, 8.699, 5.402], [6.206, 2.82, 11.277], [0.92, 1.325, 23.309], [2.162, 6.777, 18.235], [3.515, 3.076, 22.224], [5.27, 8.311, 19.58], [8.763, 6.575, 22.201], [4.16, 3.078, 19.972], [2.398, 4.824, 21.929], [3.192, 4.999, 18.121], [7.644, 4.826, 21.916], [0.298, 1.869, 16.021], [4.886, 3.08, 23.698], [7.328, 10.07, 23.734], [6.18, 1.324, 23.32], [10.252, 3.594, 15.326], [3.516, 6.577, 22.222], [4.807, 5.056, 19.519], [8.761, 10.075, 22.2], [2.072, 3.073, 23.746], [4.298, 3.17, 14.968], [8.787, 6.579, 20.079], [10.223, 0.634, 14.616], [6.18, 4.825, 23.318], [10.13, 3.075, 23.676], [0.924, 4.823, 23.311], [0.751, 6.312, 19.535], [9.43, 1.628, 17.522], [9.127, 7.878, 17.883], [4.925, 1.332, 21.739], [4.926, 8.326, 21.738], [7.329, 6.576, 23.732], [2.071, 6.576, 23.738], [3.818, 9.969, 19.971], [7.644, 8.325, 21.914], [10.172, 1.329, 21.72], [1.374, 8.657, 19.016], [1.99, 10.452, 16.402], [10.173, 8.329, 21.721], [4.084, 9.811, 14.928], [2.14, 2.596, 16.415], [6.182, 8.323, 23.316], [7.532, 6.456, 18.234], [7.328, 3.076, 23.734], [0.924, 8.326, 23.309], [6.368, 9.962, 19.692], [3.513, 10.078, 22.221], [4.884, 10.078, 23.693], [8.812, 4.749, 18.089], [2.07, 10.076, 23.742], [10.069, 8.199, 19.61], [0.755, 3.345, 19.222], [5.273, 1.123, 19.569], [6.159, 4.79, 18.058], [10.131, 6.576, 23.676], [4.884, 6.577, 23.698], [8.87, 3.009, 20.149], [2.58, 10.064, 18.258], [3.645, 6.771, 19.933], [2.758, 8.5, 15.313], [3.356, 8.235, 17.394], [9.969, 4.751, 19.652], [8.762, 3.076, 22.201], [10.057, 1.482, 19.504], [2.397, 1.328, 21.926], [10.173, 4.824, 21.723], [1.428, 0.987, 19.014], [2.4, 8.329, 21.928], [4.923, 4.83, 21.738], [9.305, 10.099, 19.921], [10.128, 10.081, 23.675], [7.644, 1.325, 21.923], [5.82, 1.312, 15.283], [3.67, 1.197, 15.533], [3.354, 6.52, 12.084], [2.61, 2.89, 18.429], [7.062, 3.639, 15.186], [7.518, 3.276, 17.297], [5.29, 6.452, 11.606], [9.669, 8.761, 13.602], [4.024, 1.105, 17.851], [3.088, 6.898, 14.198], [6.274, 8.005, 17.848], [6.195, 6.53, 19.923], [8.6, 4.713, 12.442], [7.538, 10.018, 17.196], [8.799, 4.893, 14.48], [2.287, 4.541, 14.782], [9.134, 8.854, 15.624], [0.784, 7.026, 16.664], [6.682, 1.786, 18.435], [0.246, 10.357, 12.292], [9.138, 0.845, 11.209]]}, "structure_after_r2SCAN": {"cell_angstrom": [10.5, 10.5, 29.0], "elements": "O O O O O Si Si O O O O O O O Si O O Si O O O Si Si Si Si O O Si O O O Si O Si O O O O O O O Si O O O Si O Si O O Si Si O O Si O Si O O Si Si O O O Si O Si O O Si O Si Hf Hf Hf Hf Hf O O O O Hf O O Hf O Hf Hf Hf O O O O Hf O Hf O O O O O O O O O O O O O O O Hf Hf O Hf O Hf O O O Hf O Hf O O O O Hf O Hf O Hf Hf Hf O O O O O O O O O Hf Lu Lu O Lu O Lu O O O O O Sr Lu Sr O O O O Lu", "tags": "1110111100111110000111101000101100000110110110000100000100101100011000012121212121222121221112221112222122112112122122121111221111112122122122111111111111111111111", "positions_angstrom": [[9.41, 6.793, 14.315], [2.426, 7.583, 10.516], [2.415, 4.601, 9.906], [6.349, 4.383, 5.736], [6.982, 8.847, 9.418], [1.904, 3.815, 11.236], [1.92, 1.023, 9.821], [7.756, 6.895, 11.091], [3.03, 7.819, 6.089], [0.044, 4.913, 8.467], [7.204, 1.777, 11.085], [0.444, 4.471, 11.531], [5.504, 2.814, 12.8], [6.416, 4.356, 10.758], [0.991, 0.056, 13.479], [4.617, 9.996, 6.257], [5.6, 1.878, 5.743], [1.66, 4.864, 8.523], [2.139, 3.711, 7.491], [2.808, 4.392, 12.42], [9.728, 2.338, 12.321], [5.348, 2.872, 14.394], [2.481, 8.767, 9.46], [7.954, 4.515, 6.001], [6.407, 5.966, 10.684], [3.749, 8.804, 8.438], [10.024, 2.492, 7.422], [2.183, 3.877, 5.87], [4.782, 2.422, 10.306], [4.959, 3.397, 7.816], [7.539, 6.39, 15.878], [9.498, 3.712, 11.536], [3.728, 3.622, 5.44], [8.817, 10.15, 6.137], [9.662, 0.844, 5.405], [1.021, 2.878, 5.275], [1.15, 9.013, 8.435], [1.261, 8.962, 13.919], [6.291, 6.365, 9.106], [2.187, 6.271, 7.928], [0.27, 0.568, 9.529], [8.91, 7.358, 15.92], [5.723, 0.973, 8.215], [9.449, 8.704, 10.038], [2.55, 10.146, 10.359], [6.803, 7.678, 8.288], [1.872, 5.429, 5.461], [10.202, 9.527, 8.919], [5.679, 7.827, 7.119], [2.295, 0.962, 13.684], [5.149, 3.364, 6.188], [10.038, 2.383, 5.794], [9.385, 9.998, 7.638], [8.171, 4.303, 7.616], [5.798, 0.552, 6.633], [1.788, 2.231, 10.894], [9.48, 3.697, 8.364], [8.848, 3.365, 5.254], [8.009, 9.409, 11.965], [4.233, 8.568, 6.924], [7.939, 8.442, 10.685], [9.237, 3.234, 9.914], [7.244, 10.468, 6.254], [8.555, 5.945, 5.484], [9.135, 7.288, 6.203], [3.018, 1.515, 8.675], [4.588, 2.072, 8.755], [8.223, 7.359, 7.562], [0.26, 7.228, 6.381], [1.817, 6.752, 6.417], [8.934, 8.699, 5.402], [6.051, 2.841, 11.252], [0.046, 1.224, 22.992], [1.316, 6.67, 18.034], [2.641, 2.975, 21.907], [4.325, 8.156, 19.127], [7.889, 6.474, 21.883], [3.244, 2.997, 19.711], [1.524, 4.723, 21.611], [2.37, 4.9, 17.774], [6.77, 4.725, 21.599], [-0.414, 1.853, 15.863], [4.012, 2.979, 23.38], [6.454, 9.969, 23.417], [5.306, 1.223, 23.003], [9.648, 3.563, 15.14], [2.642, 6.476, 21.904], [3.984, 4.93, 19.215], [7.887, 9.974, 21.882], [1.198, 2.972, 23.428], [3.797, 3.113, 14.854], [7.923, 6.472, 19.741], [10.216, 0.513, 14.466], [5.306, 4.724, 23.0], [9.256, 2.974, 23.358], [0.05, 4.722, 22.994], [-0.073, 6.242, 19.347], [8.49, 1.597, 17.175], [8.268, 7.858, 17.596], [4.051, 1.231, 21.421], [4.052, 8.225, 21.42], [6.455, 6.474, 23.414], [1.197, 6.475, 23.42], [2.89, 9.91, 19.721], [6.77, 8.224, 21.596], [9.298, 1.228, 21.402], [0.505, 8.602, 18.673], [1.798, 10.193, 16.067], [9.299, 8.228, 21.404], [4.187, 9.734, 15.156], [1.499, 2.42, 16.056], [5.308, 8.222, 22.998], [6.698, 6.34, 17.884], [6.454, 2.976, 23.416], [0.05, 8.225, 22.991], [5.43, 9.783, 19.257], [2.639, 9.978, 21.903], [4.01, 9.978, 23.375], [8.015, 4.671, 17.721], [1.196, 9.975, 23.424], [9.21, 8.119, 19.307], [-0.086, 3.237, 18.906], [4.476, 1.012, 19.345], [5.35, 4.658, 17.785], [9.257, 6.476, 23.358], [4.01, 6.476, 23.38], [8.027, 2.951, 19.823], [1.767, 9.992, 18.017], [2.774, 6.594, 19.696], [2.737, 8.461, 15.253], [2.744, 8.104, 17.402], [9.134, 4.669, 19.321], [7.888, 2.975, 21.884], [9.106, 1.385, 19.128], [1.523, 1.227, 21.608], [9.299, 4.723, 21.406], [0.398, 0.915, 18.245], [1.526, 8.228, 21.61], [4.049, 4.729, 21.421], [8.454, 10.016, 19.648], [9.254, 9.98, 23.357], [6.77, 1.224, 21.605], [5.547, 1.517, 15.352], [3.305, 1.13, 15.427], [3.283, 6.486, 12.074], [1.791, 2.815, 18.12], [6.46, 3.886, 15.001], [6.721, 3.089, 17.043], [5.253, 6.519, 11.641], [9.486, 8.749, 13.485], [3.268, 1.092, 17.668], [2.958, 6.789, 14.22], [5.406, 7.825, 17.422], [5.324, 6.463, 19.564], [8.461, 4.635, 12.291], [6.51, 9.812, 16.491], [8.26, 4.938, 14.314], [1.806, 4.53, 14.656], [8.606, 8.906, 15.394], [-0.056, 6.872, 16.581], [5.924, 1.793, 18.428], [0.151, 10.241, 12.15], [9.063, 0.864, 11.122]]}, "run_times": ["melt and quench of 2 cells with the learned potential PET-MAD, 64 runs (163 atoms): 2,035 to 5,457 s each on 4 vCPUs (AMD EPYC, Intel Xeon).", "r²SCAN relaxation, 127 runs (163 atoms): 138 to 1,285 s each on 16 vCPUs (AMD EPYC, Intel Xeon).", "HSE06 single point, 4 runs (163 atoms): 678 to 1,212 s each on 16 vCPUs (Intel Xeon)."]}